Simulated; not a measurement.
{"formula": "Cu2SiO3", "space_group": "Cmc2_1", "property": "Seebeck coefficient against doping and temperature", "of": {"carriers": "holes"}, "method": {"name": "Boltzmann equation at a constant relaxation time, on HSE06's bands with spin–orbit coupling, as our own script fitted them to its levels and r²SCAN's", "program": "The DFT code and BoltzTraP2 26.3.1", "known_error": "In our only tests with gaps over 1 eV in r²SCAN, on three oxides and TiCoSb, whose gaps reach 2.2 eV, it fell short of all 14 measured coefficients, typically by a third."}, "notes": ["BoltzTraP2 interpolated the bands from 204 k-points that symmetry leaves distinct, and misses further points near the edges by about 2 meV.", "Each mass is that of one parabolic band with as many holes and the same conductivity or Seebeck coefficient.", "The values without an axis are for grains of all orientations side by side.", "While one sign of carrier conducts, the coefficient depends on how the relaxation time changes with energy, and not on its length. The second set of values has scattering in proportion to the density of states, which in doped crystals missed measurements by more, nearly always falling short, and sometimes had the wrong sign.", "Doping only moves the Fermi level in the static crystal's bands, which is crude at 10²¹ per cm³. Phonon drag and polarons are left out, and whether the crystal can be so doped or so heated isn't calculated.", "The remaining notes are on the crystal's structure and ground state.", "r²SCAN binds monovalent Cu in oxides too weakly against divalent Cu and the metal, by about 0.1 eV for each Cu atom in our test against measurement. So it makes Cu₂O unstable against CuO and Cu, though the real one is stable.", "r²SCAN puts Cu's and Ag's filled d levels too high, so such a compound's gap is typically 0.8 to 1.5 eV too narrow, and can close."], "caution": "The crystal's structure or ground state is in some doubt; see the notes after the results.", "values": {"net_doping_per_cm3": [1e+18, 1e+19, 1e+20, 1e+21], "seebeck_coefficient_microvolt_per_K": {"300 K": [608, 410, 221, 97], "600 K": [735, 537, 343, 177], "900 K": [810, 612, 416, 232]}, "seebeck_coefficient_with_scattering_by_density_of_states_microvolt_per_K": {"300 K": [545, 348, 160, 7], "600 K": [640, 442, 247, 77], "900 K": [713, 514, 318, 141]}, "seebeck_coefficient_by_axis_microvolt_per_K": {"a": {"300 K": [609, 412, 221, 90], "600 K": [723, 525, 330, 159], "900 K": [786, 588, 391, 204]}, "b": {"300 K": [640, 444, 262, 168], "600 K": [814, 616, 421, 238], "900 K": [866, 667, 469, 273]}, "c": {"300 K": [601, 404, 213, 73], "600 K": [710, 512, 318, 150], "900 K": [786, 588, 392, 211]}}, "conductivity_over_relaxation_time_1e18_per_ohm_m_s": {"300 K": [0.016, 0.16, 1.5, 12], "600 K": [0.012, 0.12, 1.2, 11], "900 K": [0.01, 0.1, 0.99, 9.2]}, "conductivity_over_relaxation_time_by_axis_1e18_per_ohm_m_s": {"a": {"300 K": [0.0078, 0.078, 0.77, 6.0], "600 K": [0.0059, 0.059, 0.57, 4.8], "900 K": [0.0044, 0.043, 0.43, 3.8]}, "b": {"300 K": [0.0063, 0.063, 0.63, 8.3], "600 K": [0.0082, 0.083, 0.84, 9.4], "900 K": [0.0092, 0.092, 0.92, 9.6]}, "c": {"300 K": [0.033, 0.33, 3.2, 23], "600 K": [0.023, 0.23, 2.2, 17], "900 K": [0.017, 0.17, 1.6, 14]}}, "fermi_level_below_the_valence_band_top_eV": {"300 K": [-0.12, -0.06, 0.01, 0.12], "600 K": [-0.3, -0.19, -0.06, 0.08], "900 K": [-0.53, -0.35, -0.17, 0.03]}, "conductivity_mass_in_electron_masses": {"300 K": [1.8, 1.8, 1.8, 2.3], "600 K": [2.3, 2.3, 2.3, 2.7], "900 K": [2.8, 2.8, 2.8, 3.1]}, "seebeck_mass_in_electron_masses": {"300 K": [2.4, 2.4, 2.5, 3.5], "600 K": [3.3, 3.3, 3.3, 3.9], "900 K": [3.9, 3.9, 3.9, 4.2]}, "highest_power_factor_over_relaxation_time_1e10_W_per_m_K2_s": {"300 K": 12, "600 K": 33, "900 K": 49}, "doping_at_that_power_factor_per_cm3": {"300 K": 1e+21, "600 K": 1e+21, "900 K": 1e+21}, "seebeck_coefficient_at_that_power_factor_microvolt_per_K": {"300 K": 97, "600 K": 177, "900 K": 232}, "with_a_coefficient_of_at_least_100_microvolt_per_K": {"highest_power_factor_over_relaxation_time_1e10_W_per_m_K2_s": {"300 K": 11}, "doping_at_that_power_factor_per_cm3": {"300 K": 9e+20}, "seebeck_coefficient_at_that_power_factor_microvolt_per_K": {"300 K": 100}}, "gap_of_these_bands_eV": 2.95}, "structure": {"cell": {"a": 10.842, "b": 5.227, "c": 5.051}, "sites": [["Cu", "8b", 0.2375, 0.0981, 0], ["Si", "4a", 0, 0.33, 0.5555], ["O", "4a", 0, 0.4152, 0.8668], ["O", "8b", 0.126, 0.1753, 0.4935]], "relaxed_in": "r²SCAN", "starting_structure": "a calculated one from the Open Quantum Materials Database"}, "ground_state": {"method": "r²SCAN", "program": "dft", "energy_above_hull_meV_per_atom": 149, "magnetic_order": "none"}, "notes_on_the_results": {"notes": ["The bands are r²SCAN's, corrected by a fit to HSE06's own levels at 54 k-points. Near the edges the fit misses a point that is left out of it by about 7 meV, on average.", "The bands have a gap of 2.95 eV, against a gap of 1.63 eV in r²SCAN with spin–orbit coupling.", "Within 0.3 eV of their top, the valence bands have maxima at the zone-boundary point k = (1, 0, 0) (one valley), at a point near k = (0, 0.02, 0.4) (2 valleys, 0.12 eV lower), at the zone-boundary point k = (0, 0, 0.5) (one valley, 0.14 eV lower) and at the zone-boundary point k = (1, 0, 0) (one valley, 0.26 eV lower). Here k is in the reciprocal axes of the conventional cell. Valleys with a barrier of under 15 meV between them count as one.", "The highest power factor is sought among the dopings of 10¹⁷ to 10²¹ per cm³ that give the coefficient the carriers' own sign, and leave the Fermi level within 0.5 eV of the gap. At 300, 600 and 900 K it is still rising at one of those limits. At 300 K its coefficient is under 100 μV/K in size, so the carriers' own conduction of heat would leave a poor thermoelectric.", "The remaining notes are on the crystal's structure and ground state.", "The crystal's relaxation moved far from the starting structure."]}, "run_times": {"this_property": ["r²SCAN+SOC single point with band energies, 7 runs (12 atoms, 96 k-points): from 15 s (bands at 31 k-points) to 29 s (bands at 78 k-points) on 16 vCPUs, summing to 2.3 min.", "Gaussian-process model of a hybrid's correction to the bands, 4 runs: 2 s each on 4 vCPUs (Intel Xeon), summing to 8 s.", "HSE06+SOC single point with band energies, 3 runs (12 atoms, 36 k-points, light settings): from 81 s (bands at 12 k-points) to 2.1 min (bands at 18 k-points) on 16 vCPUs (AMD EPYC), summing to 4.9 min.", "BoltzTraP2, band interpolation and Boltzmann transport (12 atoms, 12 bands, 204 irreducible k-points): 6 s on 4 vCPUs (Intel Xeon).", "BoltzTraP2, band interpolation and search for valleys (12 atoms, 12 bands, 204 irreducible k-points): 3 s on 4 vCPUs (Intel Xeon).", "Together these used 1.9 vCPU-hours."]}}